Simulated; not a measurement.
{"formula": "Sc3RuSi3", "space_group": "Pnma", "property": "surface energy and work function", "of": {"face": "(0 0 1)", "termination": "Si, with Sc at 0.95 Å beneath it as cut"}, "method": {"name": "r²SCAN on a slab", "program": "dft", "known_error": "In our r²SCAN tests, work functions were 0.2 eV too low on average and up to 0.7 (37 faces of 16 crystals), and five elements' mean surface energies within 21% of measurement; compounds' are untested."}, "notes": ["The surface stress is rough: in our test on one face of a metal, it went from 0.8 to 1.9 N/m with the mesh and the thickness.", "The cut isn't flat, but goes round some atoms.", "The cut breaks 21.4 Sc–Si (2.87 to 2.94 Å), 17.1 Sc–Sc (3.24 to 3.55 Å), 8.6 Sc–Ru (3.02 to 3.11 Å) and 4.3 Si–Si (2.45 Å) bonds per nm², for the two new faces together.", "The slab is bare and stoichiometric. A learned potential (PET-OMat) chose its cut and starting positions, from which r²SCAN relaxed it. A reconstruction may have been missed, and no other thickness was tried."], "structure": {"cell": {"a": 11.701, "b": 3.988, "c": 10.267}, "sites": [["Sc", "4c", 0.0195, 0.25, 0.1226], ["Sc", "4c", 0.1049, 0.25, 0.4212], ["Sc", "4c", 0.2982, 0.25, 0.1605], ["Ru", "4c", 0.1778, 0.25, 0.89], ["Si", "4c", 0.0449, 0.25, 0.6949], ["Si", "4c", 0.3225, 0.25, 0.514], ["Si", "4c", 0.3424, 0.25, 0.7516]], "relaxed_in": "r²SCAN", "starting_structure": "a calculated one from the Materials Project", "slab": {"atoms": 28, "thickness_A": 10.3, "surface_cell": {"a": 3.99, "b": 11.7, "gamma": 90.0}}}, "values": {"surface_energy_J_per_m2": 1.48, "work_function_eV": 3.54, "tensile_surface_stress_averaged_over_directions_N_per_m": -0.5, "outer_atoms_move_out_from_slab_middle_A": {"Si": -0.26}}, "ground_state": {"method": "r²SCAN", "program": "dft", "energy_above_hull_meV_per_atom": 0, "magnetic_order": "none"}, "run_times": {"this_property": ["The learned potential PET-OMat, first guess at the structure, which DFT may not use (28 atoms): 9 s on 4 vCPUs (AMD EPYC).", "The learned potential PET-OMat, screening and relaxations of candidate slabs, 4 runs: from 55 s (at most 112 atoms, 1 face) to 7.3 min (at most 112 atoms, 12 faces) on 16 vCPUs, summing to 13 min.", "r²SCAN relaxation in a fixed cell, 4 runs (cell with vacuum): from 37 s (28 atoms, 40 k-points, 5 steps) to 92 s (56 atoms, 30 k-points, 6 steps) on 16 vCPUs (AMD EPYC), summing to 4.3 min.", "r²SCAN single point, 7 runs: from 27 s (28 atoms, 70 k-points, cell with vacuum) to 82 s (56 atoms, 56 k-points, cell with vacuum) on 16 vCPUs (AMD EPYC), summing to 6.8 min.", "Together these used 6.5 vCPU-hours.", "These runs were for 4 cuts of its faces together."]}}